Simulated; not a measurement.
{"formula": "MgCu5", "space_group": "P-62m", "property": "relaxed structure and formation energy", "method": {"name": "r²SCAN", "program": "dft", "known_error": "On alloys and other crystals with few anions or none in our tests, it missed measured formation enthalpies by 0.05 eV per atom and volumes by 1.5% on average. Its competing phases and elements may have used any of our builds. Put on one zero, their energies agreed within 0.13 meV per atom in nine of ten, but about one magnetic run in fifty ended in another state."}, "notes": ["A learned potential took the relaxation's first steps, and DFT finished it. No distortion of lower symmetry was looked for, except any that an order of spins or orbitals brings, so the crystal may be unstable against one.", "The hull is built from a list of measured and predicted phases of these elements, in the same method. Most of those were relaxed by a learned potential and then loosely by DFT, which in a few left the potential's cell as it was.", "In our tests the cohesive energies of 22 transition metals missed by 0.4 eV per atom on average, and a compound carries its elements' errors in proportion.", "The states at the Fermi level are averaged over about 0.1 eV.", "A label such as Cu1 counts that element's sites, in the structure's order.", "The formation energy is relative to hcp Mg and fcc Cu."], "values": {"formation_energy_eV_per_atom": -0.011, "energy_above_hull_meV_per_atom": 52, "cohesive_energy_eV_per_atom": 3.54, "band_gap_eV": 0.0, "states_at_fermi_level_per_eV_per_atom": 0.29, "unenhanced_sommerfeld_coefficient_mJ_per_K2_per_mol_of_atoms": 0.67, "density_g_per_cm3": 7.59, "volume_Å3_per_atom": 12.47, "magnetic_order": "none", "dimensions_of_bonding": 3, "is_polar": false, "nearest_neighbours_Å": {"Cu–Cu": 2.52, "Mg–Cu": 2.62}, "neighbours": {"Mg": "12 Cu (6 at 2.62 and 6 at 2.66 Å) [anticuboctahedron]", "Cu1": "9 Cu (6 at 2.55 and 3 at 2.62 Å) and 3 Mg at 2.62 Å [anticuboctahedron]", "Cu2": "10 Cu (4 at 2.52, 4 at 2.55 and 2 at 2.83 Å) and 2 Mg at 2.66 Å [anticuboctahedron]"}, "lowest_mixture_of_other_formulas": [{"formula": "MgCu2", "space_group": "Fd-3m", "share_of_atoms": 0.5, "formation_energy_eV_per_atom": -0.126, "structure_is_from": "the Materials Project"}, {"formula": "Cu", "share_of_atoms": 0.5}], "energy_above_that_mixture_meV_per_atom": 52}, "structure": {"cell": {"a": 4.537, "c": 4.199}, "sites": [["Mg", "1a", 0, 0, 0], ["Cu", "2c", "1/3", "2/3", 0], ["Cu", "3g", 0.3607, 0, 0.5]], "relaxed_in": "r²SCAN", "before_relaxation": {"source": "a calculated one from the Alexandria database", "space_group": "P-62m", "cell": {"a": 4.61, "c": 4.223}, "sites": [["Mg", "1a", 0, 0, 0], ["Cu", "2c", "1/3", "2/3", 0], ["Cu", "3g", 0.3599, 0, 0.5]]}}, "notes_on_the_results": {"notes": ["Another structure of this formula, one built by analogy with a form of CaCu₅, in space group P6/mmm, lies 8 meV per atom above the crystal.", "The relaxed crystal is itself among the listed phases, one built by analogy with a form of MgAu₅.", "No lower state came from starting with parallel spins."]}, "run_times": {"relaxation_and_ground_state": ["The learned potential PET-MAD, first guess at the structure, which DFT may not use (6 atoms): 16 s on 4 vCPUs (Intel Xeon).", "r²SCAN single point, 5 runs (6 atoms): from 8 s (576 k-points, light settings) to 12 s (576 k-points, spin-polarised, light settings) on 4 vCPUs, summing to 47 s.", "r²SCAN relaxation (6 atoms, 576 k-points, 6 steps): 17 s on 4 vCPUs (Intel Xeon).", "r²SCAN relaxation (6 atoms, 1,452 k-points, 4 steps): 7 s on 16 vCPUs (AMD EPYC).", "r²SCAN single point with band energies (6 atoms, 810 k-points, bands at 255 k-points): 23 s on 4 vCPUs (AMD EPYC).", "Together these used 8.7 vCPU-minutes."]}}